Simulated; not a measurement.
{"formula": "FeTiO3", "space_group": "R-3", "property": "the elastic constants, and the bulk, shear and Young's moduli", "method": {"name": "small strains, starting from the crystal as relaxed in vdW-DF-cx", "program": "VASP 6.6.1", "run_in": "vdW-DF-cx", "as_run": ["VASP strained the relaxed crystal, in vdW-DF-cx."], "in_general": "The cell is strained slightly along each independent direction, its atoms are relaxed, and the elastic constants are read from the stresses, in the ground state's own method and magnetic order. The moduli are Hill's means for a dense polycrystal at 0 K. They say how a perfect crystal gives at first, and nothing of when it yields or breaks. Our DFT code, VASP or ABINIT gives the forces and stresses, and our own scripts fit the constants to them. Outside our DFT code they also relax the atoms, and they correct VASP's stress for its cutoff.", "caveats": ["The ground state's runs didn't search the filling of the open d or f shell, so a state of lower energy, perhaps with a gap, may have been missed."]}, "notes": ["VASP strained the relaxed crystal, in vdW-DF-cx."], "structure": {"cell": {"a": 5.037, "c": 13.888}, "sites": [["Fe", "6c", 0, 0, 0.1486], ["Ti", "6c", 0, 0, 0.3517], ["O", "18f", 0.0168, 0.3639, 0.92]], "relaxed_in": "vdW-DF-cx", "starting_structure": "a measured one from the Crystallography Open Database"}, "values": {"bulk_modulus_in_GPa": null, "shear_modulus_in_GPa": null, "Young's_modulus_in_GPa": null}, "notes_on_the_results": {"notes": ["Stiffness: no result. A strained cell's calculation didn't finish."]}, "run_times": {"this_calculation": ["The learned potential PET-OMat, finite-difference Hessian to precondition DFT's relaxation, 3 runs (10 atoms): 9 to 10 s each on 4 vCPUs (AMD EPYC), summing to 29 s.", "VASP, vdW-DF-cx relaxation in a fixed cell for the elastic constants, 2 runs (10 atoms, 12×12×12 k-mesh, spin-polarised): 4.1 h (5 steps) and 4.1 h (7 steps) on 16 vCPUs (AMD EPYC).", "VASP, vdW-DF-cx relaxation in a fixed cell for the elastic constants, unfinished (10 atoms, 12×12×12 k-mesh, spin-polarised): 6.0 h on 16 vCPUs (AMD EPYC).", "Together these used 228 vCPU-hours."]}}